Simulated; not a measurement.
{"fragment": "AlCl", "formula": "AlCl", "face": "Mo(111)", "about": "Part of a network of reactions for the thermal atomic layer deposition of Mo on itself. The slab was cut from the crystal at rev-vdW-DF2's lattice (a = 3.149 Å), and is 9.7 Å thick, with its lowest 50% of atoms held. In rev-vdW-DF2 its surface energy is 8% above that of the lowest face that was tried, (110). In rev-vdW-DF2's tests of this slab with Cl, CO and an adatom, a finer k-mesh than the energies' moved an energy of adsorption by up to 0.03 eV (1.5%), a wider cell (where the site was the same) by 0.010 eV (0.6%), and more held layers by 0.06 eV (3.7%), where the percentages are of those energies' mean size.", "method": "Plane-wave PAW DFT. rev-vdW-DF2 made the structures and vibrations, from starts that learned potentials proposed, and r²SCAN+rVV10, optB88-vdW and RPBE are single points on those structures. optB88-vdW is close kin to rev-vdW-DF2, so their agreement shows little, and RPBE has no dispersion, so it binds large fragments too weakly. A star marks what is adsorbed. Each fragment is alone in its cell on a clean face, where a film that grows is crowded and rough. Energies are electronic, with no zero-point energy unless they say so. The slab is Mo84, with its lowest 42 atoms held, in a cell of 1.20 nm² by 25 Å, with a dipole correction. Its k-mesh is 2×2 shifted for structures and 3×3 shifted for energies, which are extrapolated from a Gaussian smearing of 0.2 eV. Each energy had a search for lower electronic states. rev-vdW-DF2's also tested for a magnet, and the other methods have spin only where it found one. Free molecules and solids were relaxed in rev-vdW-DF2 too, in cells and meshes of their own, and each method has one cutoff for them and the slab. Atoms count as bonded within 1.22 times the sum of their covalent radii plus 0.1 Å, and hollows of different stacking aren't told apart. Wavenumbers are with the slab held still, so by the reduced mass the stretch of a bond to one of its atoms is too low, by up to about half where that atom is much the lighter.", "search": "The learned potential PET-MAD relaxed 40 starts, which were made by docking it at random sites. It then tried 16 changes to the lowest. Another learned potential relaxed 48 more starts. DFT relaxed 2 of the proposed structures.", "known_errors": ["Against 9 binding energies of H, O and small molecules on Ru, Rh and Ir, derived from measurements, the mean absolute error was 0.33 eV (29% of the mean size) in rev-vdW-DF2, 0.49 (43%) in r²SCAN+rVV10, 0.33 (29%) in optB88-vdW and 0.29 (25%) in RPBE. In rev-vdW-DF2, all of them were too strong. RPBE's error is mostly that of NH₃ and two alkanes, which it binds too weakly or not at all. In rev-vdW-DF2, 7 differences between them of over 0.2 eV (0.61 on average) were 25% off, and 100% had the right sign. So rev-vdW-DF2 missed our pass mark (0.2 eV and 25%, with differences under 50% off and 85% right in sign). Trends between faces are barely tested. No measured case had a halogen, a precursor or a large ligand, or was on Mo or a compound.", "In all 26 whole reactions that were checked against tabulated enthalpies (of metal halides, carbonyls and RuO₄), all four methods put the way from the gaseous precursor to the film too far uphill, by a mean 1.6 to 1.9 eV a molecule (47% to 57% of the mean size). Their spread doesn't show this error, and how it's shared among the steps is unknown.", "A random 75 early fragments were searched again, about three times as hard and from another seed. In rev-vdW-DF2 that found a state over 0.1 eV lower (3% of a mean formation energy) in 6 of them, by at most 0.8 eV. The larger ones among them had had about 50 to 65 starts on PET-MAD, where later ones have 112."], "first_starts_that_became_something_else_on_PET-MAD": {"Al* + Cl*": 12}, "adsorption_energy_eV": {"reaction": "AlCl(g) → AlCl*", "rev-vdW-DF2": -3.53, "r²SCAN+rVV10": -4.14, "optB88-vdW": -3.4, "RPBE": -3.05, "range": "1.09 eV, 31% of their mean size (0.74 eV without RPBE)", "signs": "agree"}, "formation_energy_eV": {"reaction": "Al(solid) + HCl(g) → AlCl* + 0.5 H2(g)", "rev-vdW-DF2": -3.14, "r²SCAN+rVV10": -3.37, "optB88-vdW": -3.2, "RPBE": -2.71, "range": "0.66 eV, 21% of their mean size (0.23 eV without RPBE)", "signs": "agree"}, "desorption": {"about": "Whole, by detailed balance with an ideal gas, assuming that every collision sticks with no barrier, on 15 sites a nm². It may react sooner. The adsorbate's atoms vibrate harmonically on a rigid slab, with imaginary modes and those under 50 cm⁻¹ raised to that, which understates the entropy of what is loosely bound.", "°C": [200, 300, 400], "rev-vdW-DF2_zero_point_change_on_adsorbing_eV": 0.04, "free_energy_of_adsorption_at_10_Pa_eV": {"rev-vdW-DF2": [-2.32, -2.08, -1.84], "r²SCAN+rVV10": [-2.93, -2.69, -2.45], "optB88-vdW": [-2.2, -1.96, -1.72], "RPBE": [-1.84, -1.6, -1.36]}, "log10_rate_constant_per_s": {"rev-vdW-DF2": [-20.7, -14.3, -9.9], "r²SCAN+rVV10": [-27.2, -19.7, -14.4], "optB88-vdW": [-19.4, -13.2, -8.9], "RPBE": [-15.6, -10.1, -6.3], "range": [11.6, 9.6, 8.1], "range_without_RPBE": [7.8, 6.5, 5.5]}}, "in_rev-vdW-DF2": {"bonded": "Al to 7 Mo; Cl to 1 Mo", "bonds_to_the_slab_Å": {"Al1–Mo(s)": [2.63, 2.77, 2.77, 2.84, 3.04, 3.07, 3.07], "Cl2–Mo(s)": [2.5]}, "own_bonds_Å": {"Al1–Cl2": 2.37}, "bader_charge_e": 0.03, "bader_charges_e": {"Al1": 0.78, "Cl2": -0.75}, "work_function_eV": {"clean": 4.27, "with_it": 4.48}, "d_band_centre_of_the_bonded_atoms_when_clean_eV": -0.17, "largest_move_of_a_slab_atom_Å": 0.17, "wavenumbers_cm-1": "59 101 172 185 230 329", "structure_Å": "Al1 0.00 0.00 1.03; Cl2 -1.22 -1.40 2.49; Mo(s) -0.03 -0.05 -1.60; Mo(s) -2.51 0.45 -0.69; Mo(s) 1.65 1.90 -0.67; Mo(s) 0.80 -2.42 -0.69; Mo(s) -1.76 -2.03 0.13; Mo(s) -0.89 2.42 0.02; Mo(s) 2.52 -0.53 0.02"}, "doubts": ["Some of these results are doubtful; see the notes after them."], "notes_on_the_results": {"doubts": ["In DFT 1 of its 2 starts didn't stay whole, and the lowest of those became Al* + Cl*, so this minimum may be a high and short-lived one, whose energy is no guide to how strongly the face binds it."]}, "run_times": ["a search for a fragment's poses with the learned potential PET-MAD (86 atoms): 121 s on 16 vCPUs (AMD EPYC).", "relaxations with a learned potential, and not DFT (86 atoms): 6 s on one shared H100.", "rev-vdW-DF2 relaxation of a slab, 3 runs (84 to 86 atoms): 71 to 295 s each on 16 vCPUs (AMD EPYC, Intel Xeon).", "rev-vdW-DF2 single point on a slab, with a search for lower electronic states, 3 runs (84 to 86 atoms): 55 to 929 s each on 16 vCPUs (AMD EPYC, Intel Xeon).", "r²SCAN+rVV10 single point on a slab, with a search for lower electronic states, 2 runs (84 to 86 atoms): 183 to 251 s each on 16 vCPUs (AMD EPYC).", "optB88-vdW single point on a slab, with a search for lower electronic states, 2 runs (84 to 86 atoms): 81 to 267 s each on 16 vCPUs (Intel Xeon).", "RPBE single point on a slab, with a search for lower electronic states, 2 runs (84 to 86 atoms): 94 to 168 s each on 16 vCPUs (Intel Xeon).", "rev-vdW-DF2 force constants of an adsorbate by finite differences in the DFT code (86 atoms): 401 s on 16 vCPUs (Intel Xeon)."]}